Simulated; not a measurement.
{"formula": "La2HfVN5", "space_group": "Cmc2_1", "property": "surface energy and band edges", "of": {"face": "(0 1 0)", "termination": "N, with N at 0.57 Å beneath it as cut"}, "method": {"name": "r²SCAN on a slab, with HSE06 for the band edges that are marked so", "program": "dft", "known_error": "In our tests on ten faces, ionisation energies were on average 0.4 eV off in HSE06 and 0.8 in r²SCAN, and up to 1.1 and 1.7 too low (MgO), and seven faces' affinities 0.3 and 0.4 eV off on average, and up to 0.9 and 1.2; the surface energy is untested."}, "notes": ["The cut isn't flat, but goes round some atoms.", "The cut breaks 22.2 La–N (2.57 to 3.11 Å) bonds per nm², for the two new faces together.", "The slab is bare and stoichiometric. A learned potential (PET-OMat) chose its cut and starting positions, from which r²SCAN relaxed it, with its middle held. A reconstruction may have been missed.", "The values leave out spin–orbit coupling.", "The remaining notes are on the crystal's structure and ground state.", "The gap in r²SCAN is typically 20 to 30% too narrow, by our tests."], "structure": {"cell": {"a": 3.385, "b": 14.308, "c": 10.668}, "sites": [["La", "4a", 0, 0.1142, 0], ["La", "4a", 0, 0.136, 0.3448], ["Hf", "4a", 0, 0.2028, 0.6397], ["V", "4a", 0, 0.4494, 0.2416], ["N", "4a", 0, 0.0353, 0.6657], ["N", "4a", 0, 0.2929, 0.0132], ["N", "4a", 0, 0.3284, 0.2843], ["N", "4a", 0, 0.3432, 0.6653], ["N", "4a", 0, 0.4953, 0.8857]], "relaxed_in": "r²SCAN", "starting_structure": "a calculated one from the Alexandria database", "slab": {"atoms": 54, "thickness_A": 21.5, "surface_cell": {"a": 3.39, "b": 10.67, "gamma": 90.0}}}, "values": {"surface_energy_J_per_m2": 1.1, "ionisation_energy_eV": 5.5, "electron_affinity_eV": 4.25, "ionisation_energy_hse06_eV": 5.92, "electron_affinity_hse06_eV": 4.14, "gap_at_face_eV": 1.25, "tensile_surface_stress_averaged_over_directions_N_per_m": -0.4, "outer_atoms_move_out_from_slab_middle_A": {"N": -0.29}}, "ground_state": {"method": "r²SCAN", "program": "dft", "energy_above_hull_meV_per_atom": 23, "magnetic_order": "none"}, "run_times": {"this_property": ["The learned potential PET-OMat, first guess at the structure, which DFT may not use (18 atoms): 10 s on 4 vCPUs (AMD EPYC).", "The learned potential PET-OMat, screening and relaxations of candidate slabs, 4 runs (at most 128 atoms): from 77 s (1 face) to 6.5 min (13 faces) on 16 vCPUs (AMD EPYC), summing to 13 min.", "r²SCAN relaxation in a fixed cell, 4 runs (cell with vacuum): from 29 s (36 atoms, 10 k-points, 7 steps) to 4.2 min (162 atoms, 4 k-points, 7 steps) on 16 vCPUs (Intel Xeon), summing to 7.3 min.", "r²SCAN single point, 6 runs: from 35 s (18 atoms, 54 k-points) to 76 s (36 atoms, 12 k-points, cell with vacuum) on 4 vCPUs (Intel Xeon), summing to 5.3 min.", "r²SCAN single point, 10 runs: from 35 s (54 atoms, 12 k-points, cell with vacuum) to 5.3 min (54 atoms, 80 k-points, cell with vacuum) on 16 vCPUs (Intel Xeon), summing to 20 min.", "r²SCAN single point with band energies, 2 runs (cell with vacuum): 96 s (54 atoms, 12 k-points, bands at 23 k-points) and 12 min (162 atoms, 4 k-points, bands at 12 k-points) on 16 vCPUs (Intel Xeon).", "r²SCAN single point with band energies, 2 runs (18 atoms, bands at 1 k-point): 21 s (24 k-points) and 36 s (81 k-points) on 4 vCPUs (Intel Xeon).", "HSE06 single point with band energies (18 atoms, 81 k-points, bands at 3 k-points): 2.0 min on 16 vCPUs (Intel Xeon).", "HSE06 single point, 2 runs (cell with vacuum): 3.6 min (36 atoms, 8 k-points) and 5.9 min (108 atoms, 2 k-points) on 16 vCPUs (Intel Xeon).", "Together these used 18 vCPU-hours.", "These runs were for 4 cuts of its faces together."]}}